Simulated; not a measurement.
{"formula": "Sn2Ta2O7", "space_group": "Fd-3m", "property": "relaxed structure and ground state", "method": {"name": "vdW-DF3-opt2", "program": "VASP 6.6.1", "in_general": "The crystal is relaxed with density functional theory in VASP, a plane-wave PAW code, using vdW-DF3-opt2, a nonlocal van der Waals functional, with spin. DFT starts from a learned potential's guess (PET-MAD or PET-OMat) where that lies near the starting structure, and from the starting structure too where the guess goes far. A few collinear magnetic orders are tried wherever a moment survives, and the relaxation keeps the starting symmetry unless such an order lowers it. All this is at 0 K, for perfectly ordered crystals, without zero-point energy, spin–orbit coupling or a Hubbard U. VASP gives the energies, forces and stresses, and our own optimiser moves the atoms and the cell, with the stress corrected for the finite cutoff."}, "structure": {"origin_choice": 2, "cell": {"a": 10.655}, "sites": [["Sn", "16c", 0, 0, 0], ["Ta", "16d", 0.5, 0.5, 0.5], ["O", "8a", 0.125, 0.125, 0.125], ["O", "48f", 0.4373, 0.125, 0.125]], "relaxed_in": "vdW-DF3-opt2", "starting_structure": "a calculated one from the Materials Project", "before_relaxation": {"space_group": "Fd-3m", "origin_choice": 2, "cell": {"a": 10.729}, "sites": [["Sn", "16c", 0, 0, 0], ["Ta", "16d", 0.5, 0.5, 0.5], ["O", "8a", 0.125, 0.125, 0.125], ["O", "48f", 0.438, 0.125, 0.125]]}}, "values": {"volume_Å3_per_atom": 13.75, "density_g_per_cm3": 7.81, "formation_energy_eV_per_atom": -2.404, "band_gap_eV": 1.52, "least_direct_gap_eV": 1.65, "magnetic_order": "none"}, "notes_on_the_results": {"notes": ["Relaxed Sn₂Ta₂O₇: space group Fd-3m, 22 atoms in the primitive cell, 13.75 Å³ per atom, 7.81 g/cm³", "Neighbours: Sn has 8 O (2 at 2.31 and 6 at 2.74 Å, the nearest two 180° apart). Ta has 6 O at 2.00 Å [TaO₆ octahedron]. O1 has 4 Sn at 2.31 Å. O2 has 2 Ta at 2.00 Å (141° apart) and 2 Sn at 2.74 Å. The shortest Sn–Sn distance is 3.77 Å, Sn–Ta 3.77 Å and Ta–Ta 3.77 Å.", "Formation energy: −2.404 eV per atom, from white Sn (space group I4_1/amd; vdW-DF3-opt2 puts this form 13 meV per atom lower than grey Sn), bcc Ta (space group Im-3m) and O₂ molecules.", "Magnetism: no moments survive from a start with parallel spins.", "Band gap (vdW-DF3-opt2): 1.52 eV, indirect, from L to Γ. The least direct gap is 1.65 eV, at L."]}, "run_times": {"this_calculation": ["VASP, vdW-DF3-opt2 single point, 2 runs (22 atoms): 62 s (16 k-points, spin-polarised, light settings) and 2.1 min (4×4×4 k-mesh) on 32 vCPUs (Intel Xeon).", "The learned potential PET-OMat, finite-difference Hessian to precondition DFT's relaxation (22 atoms): 14 s on 4 vCPUs (Intel Xeon).", "VASP, vdW-DF3-opt2 relaxation (22 atoms, 16 k-points, 3 steps): 2.9 min on 32 vCPUs (AMD EPYC).", "VASP, vdW-DF3-opt2 single point with band energies (22 atoms, 3×3×3 k-mesh, bands at 28 k-points): 4.2 min on 32 vCPUs (AMD EPYC).", "Together these used 5.5 vCPU-hours."]}}